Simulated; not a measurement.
{"step": "H2O* → OH* + H*", "face": "NiAl(100)", "about": "Part of a network of reactions for the thermal atomic layer deposition of NiAl on itself. The slab was cut from the crystal at rev-vdW-DF2's lattice (a = 2.881 Å), and is 8.6 Å thick, with its lowest 57% of atoms held and Al outermost. In rev-vdW-DF2 its surface energy is 26% above that of the lowest face that was tried, (110), at chemical potentials midway between those of the film's equilibria with its two neighbouring solids. In rev-vdW-DF2's tests of this slab with Cl, CO and an adatom, a finer k-mesh than the energies' moved an energy of adsorption by up to 0.02 eV (1.4%), a wider cell (where the site was the same) by 0.007 eV (0.4%), and more held layers by 0.03 eV (1.9%), where the percentages are of those energies' mean size.", "method": "Plane-wave PAW DFT in our DFT code. rev-vdW-DF2 made the structures and vibrations, from starts that learned potentials proposed, and r²SCAN+rVV10, optB88-vdW and RPBE are single points on those structures. optB88-vdW is close kin to rev-vdW-DF2, so their agreement shows little, and RPBE has no dispersion, so it binds large fragments too weakly. A star marks what is adsorbed. Each fragment is alone in its cell on a clean face, where a film that grows is crowded and rough. Energies are electronic, with no zero-point energy unless they say so. The slab is Al48Ni36, with its lowest 48 atoms held, in a cell of 1.00 nm² by 25 Å, with a dipole correction. Its k-mesh is 2×2 shifted for structures and 3×3 shifted for energies, which are extrapolated from a Gaussian smearing of 0.2 eV. Each energy had a search for lower electronic states. rev-vdW-DF2's also tested for a magnet, and the other methods have spin only where it found one. Wavenumbers are with the slab held still, so by the reduced mass the stretch of a bond to one of its atoms is too low, by up to about half where that atom is much the lighter. Reactants and products are each at their lowest found, and apart, from runs that aren't among those timed here. Free molecules and solids were relaxed in rev-vdW-DF2 too, in cells and meshes of their own, and each method has one cutoff for them and the slab. Atoms count as bonded within 1.22 times the sum of their covalent radii plus 0.1 Å, and hollows of different stacking aren't told apart.", "search": "The learned potential PET-MAD began 18 scans and 40 guesses with the bonds half made, and refined the lowest, which it also tried at 24 other places. Another learned potential climbed from 32 copies of the lowest tops. DFT tried 1 of the lowest paths, and a lower one may exist. Moves between sites and conformers are taken to be faster than the step. One calculator jumped between all these structures, which is the likely cause of any warning on its trajectory's energy.", "known_errors": ["Against 15 barriers of small molecules on Ru, Rh, Ir and NiAl, derived from measurements (three are those of functionals that match molecular beams, one of them RPBE), the mean absolute error was 0.41 eV (46% of the mean size) in rev-vdW-DF2, 0.50 (55%) in r²SCAN+rVV10, 0.35 (39%) in optB88-vdW and 0.16 (18%) in RPBE. On average rev-vdW-DF2 put the 7 from the gas 0.56 eV (77%) too low, the 5 splittings on the surface 0.29 eV (31%) too low and the 3 recombinations 0.28 eV (22%) too high. In rev-vdW-DF2, 29 differences between them of over 0.2 eV (0.87 on average) were 58% off, and 86% had the right sign. So rev-vdW-DF2 missed our pass mark (0.2 eV and 25%, with differences under 50% off and 85% right in sign). RPBE met it. Trends between faces are barely tested. No measured case had a halogen, a precursor or a large ligand, or was on Mo or a silicide.", "A random 162 steps were searched again on PET-MAD alone, about three times as hard and from another seed. In rev-vdW-DF2 its top was over 0.1 eV lower (about 14% of a typical barrier) in 24, and that much higher in 11. Only 10 of the lower ones were converged saddles that lead to the products, and those were at most 0.5 eV lower.", "As a test of the program alone, VASP made r²SCAN+rVV10 single points on the same structures for 1099 steps of smaller fragments without spin. Its barriers differed from our DFT code's by a mean 0.004 eV (0.6% of their mean size), and by at most 0.03."], "outcome": "The top is a saddle that was converged on DFT's forces, with a negative curvature along its mode. DFT relaxations from its two sides gave the structures before and after it. Those could stop at 0.05 eV/Å, so either may be a shelf and no true minimum.", "top_above_the_reactants_eV": {"rev-vdW-DF2": 0.27, "r²SCAN+rVV10": 0.36, "optB88-vdW": 0.24, "RPBE": 0.33, "range": "0.12 eV, 40% of their mean size (0.12 eV without RPBE)"}, "top_above_the_free_molecule_eV": {"rev-vdW-DF2": -0.6, "r²SCAN+rVV10": -0.65, "optB88-vdW": -0.63, "RPBE": -0.19, "range": "0.46 eV, 89% of their mean size (0.05 eV without RPBE)", "signs": "agree"}, "reaction_energy_eV": {"rev-vdW-DF2": -1.54, "r²SCAN+rVV10": -1.61, "optB88-vdW": -1.68, "RPBE": -1.42, "range": "0.26 eV, 17% of their mean size (0.14 eV without RPBE)", "signs": "agree"}, "rates": {"about": "By transition-state theory, at kT/h over the highest in free energy of the top and the two sides, with no tunnelling, diffusion or count of equivalent paths. Where two fragments meet, a constant is per site, and is to be multiplied by both coverages. The adsorbate's atoms vibrate harmonically on a rigid slab, with imaginary modes and those under 50 cm⁻¹ raised to that, which understates the entropy of what is loosely bound.", "°C": [200, 300, 400], "forward": {"rev-vdW-DF2_zero_point_change_to_the_top_eV": -0.17, "rev-vdW-DF2_prefactor_over_the_top_at_300_°C_per_s": "2.0e+12", "log10_rate_constant_per_s": {"rev-vdW-DF2": [11.2, 11.4, 11.6], "r²SCAN+rVV10": [10.2, 10.6, 10.9], "optB88-vdW": [11.6, 11.7, 11.9], "RPBE": [10.6, 10.9, 11.2], "range": [1.4, 1.1, 1.0], "range_without_RPBE": [1.4, 1.1, 1.0]}}, "backward": {"rev-vdW-DF2_zero_point_change_to_the_top_eV": -0.06, "rev-vdW-DF2_prefactor_over_the_top_at_300_°C_per_s": "1.3e+13", "log10_rate_constant_per_s": {"rev-vdW-DF2": [-5.6, -2.3, 0.1], "r²SCAN+rVV10": [-7.3, -3.6, -1.1], "optB88-vdW": [-6.7, -3.2, -0.7], "RPBE": [-4.9, -1.7, 0.6], "range": [2.4, 1.9, 1.7], "range_without_RPBE": [1.7, 1.3, 1.2]}}, "from_the_gas": {"about": "Of an ideal gas that is trapped at every collision, and then either leaves or takes this step, on 15 sites a nm².", "collisions_per_site_and_s_at_10_Pa": [19000.0, 17000.0, 16000.0], "log10_chance_per_collision": {"rev-vdW-DF2": [0.0, 0.0, 0.0], "r²SCAN+rVV10": [0.0, 0.0, 0.0], "optB88-vdW": [0.0, 0.0, 0.0], "RPBE": [-0.3, -0.5, -0.7], "range": [0.3, 0.5, 0.7], "range_without_RPBE": [0.0, 0.0, 0.0]}}}, "in_rev-vdW-DF2": {"apart": {"H2O*": "O to 1 Al", "H*": "H to 1 Al", "OH*": "O to 2 Al"}, "along_the_path": {"before": {"eV_against_the_top_on_the_structures_mesh": -0.3, "parting_O1–H3_Å": 0.99, "bonded": "O to 1 Al"}, "top": {"eV_against_the_top_on_the_structures_mesh": 0.0, "parting_O1–H3_Å": 1.28, "bonded": "O to 1 Al; H to 1 Al"}, "after": {"eV_against_the_top_on_the_structures_mesh": -1.42, "parting_O1–H3_Å": 3.02, "bonded": "O to 1 Al; H to 1 Al"}}, "at_the_top": {"bonds_to_the_slab_Å": {"O1–Al(s)": [1.87], "H3–Al(s)": [1.96]}, "own_bonds_Å": {"O1–H2": 0.98}, "bader_charge_e": -0.74, "bader_charges_e": {"O1": -1.27, "H2": 0.56, "H3": -0.03}, "work_function_eV": {"clean": 4.22, "with_it": 4.12}, "largest_move_of_a_slab_atom_Å": 0.17, "wavenumbers_cm-1": "1350i 120 223 360 459 642 865 1132 3598", "structure_Å": "O1 0.00 0.00 1.88; H2 0.50 -0.62 2.45; H3 0.74 1.02 1.66; Al(s) -0.15 -0.40 0.07; Al(s) 1.49 2.05 0.16"}}, "notes": ["No barrier was sought between the gas and its adsorbed state."], "run_times": ["a search for a fragment's poses with the learned potential PET-MAD (87 atoms): 198 s on 16 vCPUs (Intel Xeon).", "a search for a step's saddles with the learned potential PET-MAD (87 atoms): 992 s on 16 vCPUs (Intel Xeon).", "rev-vdW-DF2 search for a saddle and its ends in our DFT code, with the learned potential PET-MAD choosing the steps (87 atoms): 403 s on 16 vCPUs (AMD EPYC).", "rev-vdW-DF2 relaxation of a slab in our DFT code (84 atoms): 53 s on 16 vCPUs (Intel Xeon).", "rev-vdW-DF2 single point on a slab in our DFT code, with a search for lower electronic states, 3 runs (84 to 87 atoms): 25 to 516 s each on 16 vCPUs (AMD EPYC, Intel Xeon).", "r²SCAN+rVV10 single point on a slab in our DFT code, with a search for lower electronic states, 2 runs (84 to 87 atoms): 199 to 214 s each on 16 vCPUs (AMD EPYC, Intel Xeon).", "optB88-vdW single point on a slab in our DFT code, with a search for lower electronic states, 2 runs (84 to 87 atoms): 37 to 146 s each on 16 vCPUs (AMD EPYC, Intel Xeon).", "RPBE single point on a slab in our DFT code, with a search for lower electronic states, 2 runs (84 to 87 atoms): 29 to 58 s each on 16 vCPUs (AMD EPYC, Intel Xeon).", "searches for saddles and their ends with a learned potential, and not DFT (87 atoms): 17 s on one shared H100.", "rev-vdW-DF2 force constants of an adsorbate by finite differences in our DFT code (87 atoms): 276 s on 16 vCPUs (Intel Xeon)."]}